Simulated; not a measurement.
{"formula": "C13H13F2NO5", "space_group": "P-1", "property": "electric field gradients and quadrupole couplings", "method": {"name": "r²SCAN+rVV10", "program": "dft", "known_error": "In our tests on 74 crystals, 83 quadrupole couplings of various elements lay typically 10% from the measured ones, and within 25% four times in five, though small ones can be far off."}, "notes": ["The gradients are for atoms at rest. Vzz is the tensor's principal value of largest size. A coupling is the size of eQVzz/h, for the isotope's tabulated quadrupole moment Q (Stone, IAEA, INDC(NDS)-0833, 2021). A site's number counts its element's sites in the structure's order.", "Our tests had no ²H, and no ¹⁴N in a molecule. Where water or a CH₃, NH₃ or NH₄ group turns, a measured coupling is an average, and can be far smaller.", "The remaining notes are on the crystal's structure and ground state.", "In a crystal of molecules, the gap in r²SCAN+rVV10 was typically 35 to 45% narrower than by G₀W₀ in our tests."], "caution": "Some of these results are doubtful; see the notes after them.", "structure": {"cell": {"a": 5.385, "b": 9.427, "c": 12.201, "alpha": 81.59, "beta": 81.2, "gamma": 83.25}, "sites": [["C", "2i", 0.0008, 0.4046, 0.3891], ["C", "2i", 0.0531, 0.0559, 0.7948], ["C", "2i", 0.0297, 0.9671, 0.3142], ["C", "2i", 0.1, 0.7686, 0.4533], ["C", "2i", 0.1154, 0.7848, 0.8606], ["C", "2i", 0.1425, 0.1623, 0.5241], ["C", "2i", 0.1744, 0.6463, 0.5211], ["C", "2i", 0.224, 0.9323, 0.8444], ["C", "2i", 0.2373, 0.8517, 0.353], ["C", "2i", 0.2401, 0.3368, 0.0514], ["C", "2i", 0.2442, 0.3367, 0.3674], ["C", "2i", 0.318, 0.2125, 0.4354], ["C", "2i", 0.3979, 0.3364, 0.9386], ["H", "2i", 0.0851, 0.0757, 0.3099], ["H", "2i", 0.1147, 0.9321, 0.1432], ["H", "2i", 0.1051, 0.4319, 0.0575], ["H", "2i", 0.1472, 0.1548, 0.7838], ["H", "2i", 0.3159, 0.784, 0.2883], ["H", "2i", 0.2793, 0.3485, 0.8723], ["H", "2i", 0.361, 0.5908, 0.5059], ["H", "2i", 0.3535, 0.3267, 0.1195], ["H", "2i", 0.3755, 0.3815, 0.2985], ["H", "2i", 0.393, 0.9013, 0.375], ["H", "2i", 0.5048, 0.1569, 0.4198], ["H", "2i", 0.4774, 0.7632, 0.0649], ["H", "2i", 0.5142, 0.4264, 0.9222], ["O", "2i", 0.0821, 0.5792, 0.2388], ["O", "2i", 0.0995, 0.2097, 0.0712], ["O", "2i", 0.1874, 0.0429, 0.5964], ["O", "2i", 0.2154, 0.684, 0.8141], ["O", "2i", 0.287, 0.4059, 0.6616], ["N", "2i", 0.0724, 0.4665, 0.6824], ["F", "2i", 0.2714, 0.96, 0.9459], ["F", "2i", 0.4537, 0.9184, 0.78]], "relaxed_in": "r²SCAN+rVV10", "starting_structure": "a measured one from the Crystallography Open Database"}, "values": {"sites": {"C1": {"Vzz_1e21_V_per_m2": 2.66, "asymmetry": 0.92}, "C2": {"Vzz_1e21_V_per_m2": -1.03, "asymmetry": 0.92}, "C3": {"Vzz_1e21_V_per_m2": 4.66, "asymmetry": 0.24}, "C4": {"Vzz_1e21_V_per_m2": 2.05, "asymmetry": 0.49}, "C5": {"Vzz_1e21_V_per_m2": 3.23, "asymmetry": 0.87}, "C6": {"Vzz_1e21_V_per_m2": -3.92, "asymmetry": 0.1}, "C7": {"Vzz_1e21_V_per_m2": 3.01, "asymmetry": 0.28}, "C8": {"Vzz_1e21_V_per_m2": -4.94, "asymmetry": 0.72}, "C9": {"Vzz_1e21_V_per_m2": 1.22, "asymmetry": 0.8}, "C10": {"Vzz_1e21_V_per_m2": 5.46, "asymmetry": 0.07}, "C11": {"Vzz_1e21_V_per_m2": 3.4, "asymmetry": 0.27}, "C12": {"Vzz_1e21_V_per_m2": 2.13, "asymmetry": 0.33}, "C13": {"Vzz_1e21_V_per_m2": 0.92, "asymmetry": 0.4}, "H1": {"Vzz_1e21_V_per_m2": 2.63, "asymmetry": 0.04, "isotope": "2H", "quadrupole_coupling_size_MHz": 0.181, "highest_NQR_line_MHz": 0.138}, "H2": {"Vzz_1e21_V_per_m2": 2.71, "asymmetry": 0.05, "isotope": "2H", "quadrupole_coupling_size_MHz": 0.187, "highest_NQR_line_MHz": 0.143}, "H3": {"Vzz_1e21_V_per_m2": 2.71, "asymmetry": 0.08, "isotope": "2H", "quadrupole_coupling_size_MHz": 0.187, "highest_NQR_line_MHz": 0.144}, "H4": {"Vzz_1e21_V_per_m2": 2.64, "asymmetry": 0.05, "isotope": "2H", "quadrupole_coupling_size_MHz": 0.183, "highest_NQR_line_MHz": 0.139}, "H5": {"Vzz_1e21_V_per_m2": 2.72, "asymmetry": 0.04, "isotope": "2H", "quadrupole_coupling_size_MHz": 0.188, "highest_NQR_line_MHz": 0.143}, "H6": {"Vzz_1e21_V_per_m2": 2.76, "asymmetry": 0.03, "isotope": "2H", "quadrupole_coupling_size_MHz": 0.191, "highest_NQR_line_MHz": 0.144}, "H7": {"Vzz_1e21_V_per_m2": 2.9, "asymmetry": 0.03, "isotope": "2H", "quadrupole_coupling_size_MHz": 0.2, "highest_NQR_line_MHz": 0.152}, "H8": {"Vzz_1e21_V_per_m2": 2.66, "asymmetry": 0.08, "isotope": "2H", "quadrupole_coupling_size_MHz": 0.184, "highest_NQR_line_MHz": 0.142}, "H9": {"Vzz_1e21_V_per_m2": 2.82, "asymmetry": 0.03, "isotope": "2H", "quadrupole_coupling_size_MHz": 0.195, "highest_NQR_line_MHz": 0.148}, "H10": {"Vzz_1e21_V_per_m2": 2.71, "asymmetry": 0.03, "isotope": "2H", "quadrupole_coupling_size_MHz": 0.188, "highest_NQR_line_MHz": 0.142}, "H11": {"Vzz_1e21_V_per_m2": 2.84, "asymmetry": 0.07, "isotope": "2H", "quadrupole_coupling_size_MHz": 0.196, "highest_NQR_line_MHz": 0.15}, "H12": {"Vzz_1e21_V_per_m2": 2.82, "asymmetry": 0.03, "isotope": "2H", "quadrupole_coupling_size_MHz": 0.195, "highest_NQR_line_MHz": 0.148}, "H13": {"Vzz_1e21_V_per_m2": 2.85, "asymmetry": 0.03, "isotope": "2H", "quadrupole_coupling_size_MHz": 0.197, "highest_NQR_line_MHz": 0.149}, "O1": {"Vzz_1e21_V_per_m2": -21.7, "asymmetry": 0.75, "isotope": "17O", "quadrupole_coupling_size_MHz": 13.4, "highest_NQR_line_MHz": 3.71}, "O2": {"Vzz_1e21_V_per_m2": 14.9, "asymmetry": 0.24, "isotope": "17O", "quadrupole_coupling_size_MHz": 9.2, "highest_NQR_line_MHz": 2.73}, "O3": {"Vzz_1e21_V_per_m2": 16.0, "asymmetry": 0.71, "isotope": "17O", "quadrupole_coupling_size_MHz": 9.93, "highest_NQR_line_MHz": 2.75}, "O4": {"Vzz_1e21_V_per_m2": -15.2, "asymmetry": 0.09, "isotope": "17O", "quadrupole_coupling_size_MHz": 9.43, "highest_NQR_line_MHz": 2.82}, "O5": {"Vzz_1e21_V_per_m2": -21.6, "asymmetry": 0.76, "isotope": "17O", "quadrupole_coupling_size_MHz": 13.4, "highest_NQR_line_MHz": 3.68}, "N": {"Vzz_1e21_V_per_m2": -2.42, "asymmetry": 0.21, "Vzz_axis": "at 61° to its shortest bond (to O)", "isotope": "14N", "quadrupole_coupling_size_MHz": 1.2, "highest_NQR_line_MHz": 0.961}, "F1": {"Vzz_1e21_V_per_m2": 28.1, "asymmetry": 0.08}, "F2": {"Vzz_1e21_V_per_m2": 27.5, "asymmetry": 0.1}}}, "ground_state": {"method": "r²SCAN+rVV10", "program": "dft", "energy_above_hull_meV_per_atom": 336, "magnetic_order": "none"}, "notes_on_the_results": {"notes": ["By Löwdin's projections, N's p orbital along the axis of Vzz holds 1.13 electrons, and the two across it 1.06 each on average. These counts move charge from anions to cations, so they compare only between sites with like neighbours, and to about 0.03 electron. In our tests an imbalance of under 0.2 electron followed the gradient poorly.", "Where the asymmetry is near 1, Vzz's sign and axis say little.", "The remaining notes are on the crystal's structure and ground state.", "Its volume ends 6% smaller than in the measured structure from which it began. The calculation leaves out thermal and zero-point expansion."]}, "run_times": {"this_property": ["r²SCAN+rVV10 single point with electric field gradients (68 atoms, 80 k-points): 50 s on 16 vCPUs (Intel Xeon).", "r²SCAN+rVV10 single point (68 atoms, 80 k-points): 45 s on 16 vCPUs (AMD EPYC).", "Together these used 25 vCPU-minutes."]}}